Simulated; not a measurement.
{"formula": "Cs6SnCl8", "space_group": "R-3", "property": "refractive index and optical absorption", "method": {"name": "r²SCAN+rVV10 by independent particles, moved to HSE06's gap, without excitons, local fields, phonons or spin–orbit coupling", "program": "dft", "known_error": "In our tests on 54 crystals with direct gaps over 1.2 eV, it missed the refractive index measured below the gap by 3% on average, while Abbe numbers were about a quarter too high, and absorption near the edge was often only half the measured."}, "notes": ["The onsets rest on HSE06's gap, which is too narrow in such halides, and leave out excitons, which lower a real edge and so take back part of that error. In our tests on five, that gap lay from 1.5 eV under the measured edge of absorption to 0.3 above it.", "Coordinates of k are in the reciprocal axes of the conventional cell.", "The remaining notes are on the crystal's structure and ground state.", "The gap of a halide in r²SCAN+rVV10 is typically 25 to 35% too narrow, by our tests.", "With spin–orbit coupling a gap in r²SCAN+rVV10 is usually too narrow, so it needn't be nearer the real one than the gap without."], "caution": "Some of these results are doubtful; see the notes after them.", "structure": {"cell": {"a": 9.893, "c": 19.935}, "sites": [["Cs", "18f", 0.0174, 0.4083, 0.9171], ["Sn", "3a", 0, 0, 0], ["Cl", "6c", 0, 0, 0.3444], ["Cl", "18f", 0.0082, 0.2437, 0.0803]], "relaxed_in": "r²SCAN+rVV10", "starting_structure": "a calculated one from the Alexandria database"}, "values": {"refractive_index_at_long_wavelengths": 1.71, "electronic_permittivity": 2.92, "refractive_index_at_589_nm": 1.75, "refractive_index_at_589_nm_by_polarisation": {"across c": 1.75, "along c": 1.74}, "birefringence_at_long_wavelengths": 0.003, "birefringence_at_589_nm": 0.003, "abbe_number": 27, "onset_of_direct_absorption_at_1_per_μm_eV": 4.73, "onset_above_band_gap_eV": 0.0, "onset_of_direct_absorption_at_10_per_μm_eV": 4.79, "direct_absorption_at_589_nm_per_μm": 0, "efficiency_of_an_ideal_solar_cell_0.5_μm_thick_by_direct_absorption_percent": 0.0}, "ground_state": {"method": "r²SCAN+rVV10", "program": "dft", "energy_above_hull_meV_per_atom": 39, "magnetic_order": "none"}, "notes_on_the_results": {"notes": ["Every transition is moved up by 0.59 eV, which makes the least direct gap 4.73 eV, as in HSE06. That is also its band gap.", "The transition across r²SCAN+rVV10's least direct gap, at a point near k = (0, 0, 1), is allowed: its Kane energy 2|p|²/m is 1.09 eV, as a mean over polarisations (0.00 across c and 3.3 along c).", "The polarisations' onsets lie close together: their spread, from where one reaches 1 per μm to where all do, is 0.03 eV.", "Up to 12 eV, the mean ε₂, smoothed by 0.1 eV, has peaks of 4.3 at 5.0 eV, 4.8 at 7.0 eV, 2.6 at 8.8 eV and 2.7 at 10.4 eV.", "Spin–orbit coupling, which is left out, narrows the least direct gap by 0.12 eV, and may move the onsets by as much."]}, "run_times": {"this_property": ["HSE06 single point with band energies (15 atoms, 16 k-points, bands at 5 k-points): 51 s on 16 vCPUs (Intel Xeon).", "r²SCAN+rVV10 single point with independent-particle optics (15 atoms, 50 k-points, 157 bands, k·p interpolation between the k-points): 94 s on 4 vCPUs (Intel Xeon).", "r²SCAN+rVV10 single point with independent-particle optics (15 atoms, 50 k-points, 1 k-point for the optics, 44 empty bands): 55 s on 4 vCPUs (Intel Xeon).", "Together these used 24 vCPU-minutes."]}}